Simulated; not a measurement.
{"formula": "AlNb3(PO4)6", "space_group": "R3", "property": "Seebeck coefficient against doping and temperature", "of": {"carriers": "electrons"}, "method": {"name": "Boltzmann equation at a constant relaxation time, on HSE06's bands with spin–orbit coupling, as our own script fitted them to its levels and r²SCAN's", "program": "The DFT code and BoltzTraP2 26.3.1", "known_error": "In our only tests with gaps over 1 eV in r²SCAN, on three oxides and TiCoSb, whose gaps reach 2.2 eV, it fell short of all 14 measured coefficients, typically by a third."}, "notes": ["BoltzTraP2 interpolated the bands from 39 k-points that symmetry leaves distinct, and misses further points near the edges by about 4 meV.", "Each mass is that of one parabolic band with as many electrons and the same conductivity or Seebeck coefficient.", "The values without an axis are for grains of all orientations side by side.", "While one sign of carrier conducts, the coefficient depends on how the relaxation time changes with energy, and not on its length. The second set of values has scattering in proportion to the density of states, which in doped crystals missed measurements by more, nearly always falling short, and sometimes had the wrong sign.", "Doping only moves the Fermi level in the static crystal's bands, which is crude at 10²¹ per cm³. Phonon drag and polarons are left out, and whether the crystal can be so doped or so heated isn't calculated.", "The remaining notes are on the crystal's structure and ground state.", "In a wide-gap oxide of Ti, V, Nb, Ta, Mo or W, the gap in r²SCAN is typically 0 to 15% below the measured edge of absorption, by our tests."], "caution": "Some of these results are doubtful; see the notes after them.", "values": {"net_doping_per_cm3": [1e+18, 1e+19, 1e+20, 1e+21], "seebeck_coefficient_microvolt_per_K": {"300 K": [-713, -515, -317, -121], "600 K": [-770, -571, -373, -174], "900 K": [-801, -603, -404, -206]}, "seebeck_coefficient_with_scattering_by_density_of_states_microvolt_per_K": {"300 K": [-668, -470, -274, -92], "600 K": [-749, -551, -353, -159], "900 K": [-790, -591, -393, -196]}, "seebeck_coefficient_by_axis_microvolt_per_K": {"a": {"300 K": [-713, -514, -316, -116], "600 K": [-761, -562, -364, -163], "900 K": [-791, -593, -394, -195]}, "c": {"300 K": [-713, -515, -318, -133], "600 K": [-788, -590, -392, -197], "900 K": [-819, -620, -422, -224]}}, "conductivity_over_relaxation_time_1e18_per_ohm_m_s": {"300 K": [0.0039, 0.039, 0.38, 3.0], "600 K": [0.0022, 0.022, 0.21, 1.8], "900 K": [0.0015, 0.015, 0.15, 1.3]}, "conductivity_over_relaxation_time_by_axis_1e18_per_ohm_m_s": {"a": {"300 K": [0.0041, 0.041, 0.4, 3.1], "600 K": [0.0022, 0.022, 0.21, 1.8], "900 K": [0.0014, 0.014, 0.14, 1.3]}, "c": {"300 K": [0.0035, 0.035, 0.34, 2.6], "600 K": [0.0021, 0.021, 0.21, 1.9], "900 K": [0.0016, 0.016, 0.16, 1.5]}}, "fermi_level_above_the_conduction_band_bottom_eV": {"300 K": [-0.17, -0.1, -0.04, 0.03], "600 K": [-0.38, -0.27, -0.15, -0.02], "900 K": [-0.62, -0.44, -0.26, -0.07]}, "conductivity_mass_in_electron_masses": {"300 K": [7.3, 7.3, 7.5, 9.5], "600 K": [13, 13, 13, 15], "900 K": [19, 19, 19, 21]}, "seebeck_mass_in_electron_masses": {"300 K": [5.5, 5.5, 5.4, 4.6], "600 K": [4.2, 4.2, 4.2, 3.8], "900 K": [3.6, 3.6, 3.6, 3.4]}, "highest_power_factor_over_relaxation_time_1e10_W_per_m_K2_s": {"300 K": 5.5, "600 K": 5.7, "900 K": 5.7}, "doping_at_that_power_factor_per_cm3": {"300 K": 4e+20, "600 K": 8e+20, "900 K": 1e+21}, "seebeck_coefficient_at_that_power_factor_microvolt_per_K": {"300 K": -189, "600 K": -194, "900 K": -206}, "gap_of_these_bands_eV": 4.49}, "structure": {"cell": {"a": 8.595, "c": 22.054}, "sites": [["Al", "3a", 0, 0, 0.0007], ["Nb", "3a", 0, 0, 0.2183], ["Nb", "3a", 0, 0, 0.4995], ["Nb", "3a", 0, 0, 0.7163], ["P", "9b", 0.0046, 0.728, 0.1048], ["P", "9b", 0.015, 0.2958, 0.6089], ["O", "9b", 0.0182, 0.1979, 0.2658], ["O", "9b", 0.0413, 0.8443, 0.0506], ["O", "9b", 0.0322, 0.2003, 0.5522], ["O", "9b", 0.036, 0.8299, 0.764], ["O", "9b", 0.1645, 0.697, 0.116], ["O", "9b", 0.1664, 0.4679, 0.3297], ["O", "9b", 0.164, 0.6919, 0.8302], ["O", "9b", 0.1802, 0.4722, 0.6181]], "relaxed_in": "r²SCAN", "starting_structure": "a calculated one from the Materials Project"}, "ground_state": {"method": "r²SCAN", "program": "dft", "energy_above_hull_meV_per_atom": 0, "magnetic_order": "none"}, "notes_on_the_results": {"notes": ["The electrons are so heavy that they may hop rather than move in bands, which the calculation assumes.", "The bands are r²SCAN's, corrected by a fit to HSE06's own levels at 23 k-points. Near the edges the fit misses a point that is left out of it by about 2 meV, on average.", "The bands have a gap of 4.49 eV, against a gap of 3.39 eV in r²SCAN with spin–orbit coupling.", "Within 0.3 eV of their bottom, the conduction bands have minima at the zone-boundary point k = (0, 0, 1.5) (one valley), at Γ (one valley, 0.07 eV higher), at a point near k = (0.08, −0.03, 0.37) (2 valleys, in one spin–orbit branch, 0.15 eV higher), at a point near k = (0.38, −0.3, 0.43) (one valley, in one spin–orbit branch, 0.26 eV higher) and further off at other points. Here k is in the reciprocal axes of the conventional cell. Valleys with a barrier of under 15 meV between them count as one. Where the coupling parts the spins, a valley that is named for a point may lie beside it.", "The highest power factor is sought among the dopings of 10¹⁷ to 10²¹ per cm³ that give the coefficient the carriers' own sign, and leave the Fermi level within 0.5 eV of the gap. At 900 K it is still rising at one of those limits."]}, "run_times": {"this_property": ["r²SCAN+SOC single point with band energies, 4 runs (34 atoms, 25 k-points): from 13 s (bands at 4 k-points) to 64 s (bands at 31 k-points) on 16 vCPUs, summing to 2.5 min.", "Gaussian-process model of a hybrid's correction to the bands, 3 runs: 1 s each on 4 vCPUs (Intel Xeon), summing to 3 s.", "HSE06+SOC single point with band energies, 3 runs (34 atoms, 2×2×2 k-mesh, light settings): from 84 s (bands at 1 k-point) to 6.2 min (bands at 9 k-points) on 32 vCPUs (Intel Xeon), summing to 12 min.", "BoltzTraP2, band interpolation and Boltzmann transport (34 atoms, 46 bands, 39 irreducible k-points): 7 s on 4 vCPUs (Intel Xeon).", "BoltzTraP2, band interpolation and search for valleys (34 atoms, 46 bands, 39 irreducible k-points): 2 s on 4 vCPUs (Intel Xeon).", "Together these used 7.2 vCPU-hours."]}}